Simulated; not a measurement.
{"formula": "BaGa2SiS6", "space_group": "P1", "property": "phonon spectrum", "method": {"name": "harmonic phonons by finite displacements in r²SCAN", "program": "The DFT code for the forces and phonopy 4.13 for the dynamical matrices, with our own scripts for the force constants, their interpolation and the sums", "known_error": "In our tests of r²SCAN on insulators without moments, the highest optical frequency at Γ, without any longitudinal shift, was typically 1.3% from the measured one (91 crystals) and the entropy at 298 K 1.2% (62), with nine in ten within about 6 and 4%, but one soft polar mode was 30% too low. Those tests had phonopy's usual interpolation, and not this one, which hasn't been tested against measurement. It's least sure for the softest sound waves, which it can make too stiff or too soft, and so for the displacements, above all in layers, chains or molecules."}, "notes": ["The force constants are from frozen waves at 8 distinct wavevectors, on a superlattice that is at least 12 Å across.", "The LO–TO splitting is from Born charges and ε∞ found by perturbation theory with r²SCAN.", "The optical frequencies at Γ are without the shift of the longitudinal modes.", "The sums over the modes are given whether or not the crystal survives to each temperature, and leave out anharmonicity and thermal expansion.", "An instability between the calculated wavevectors could be missed, as could a weak one to a uniform strain.", "The Debye temperature is that of a Debye spectrum with the same mean frequency, and can lie far from the usual one, which rests on the sound waves.", "Wavevectors q are in the reciprocal axes of the conventional cell.", "The remaining notes are on the crystal's structure and ground state.", "The gap in r²SCAN is typically 20 to 30% too narrow, by our tests."], "values": {"has_imaginary_modes": false, "highest_frequency_cm-1": 557, "optical_frequencies_at_gamma_cm-1": [58, 58, 66, 107, 113, 128, 131, 139, 148, 161, 166, 179, 193, 222, 225, 309, 321, 332, 334, 346, 362, 372, 376, 403, 502, 526, 539], "highest_longitudinal_frequency_at_gamma_cm-1": 556, "frequencies_at_zone_boundary_cm-1": {"q = (0, 0, 1/2)": [34, 45, 56, 65, 70, 83, 92, 109, 126, 130, 143, 150, 154, 159, 182, 194, 222, 226, 309, 326, 333, 338, 347, 356, 378, 395, 402, 502, 527, 557], "q = (1/2, 0, 0)": [42, 47, 53, 62, 74, 87, 91, 108, 127, 135, 141, 149, 162, 169, 175, 188, 223, 230, 316, 317, 334, 339, 346, 366, 372, 378, 404, 506, 538, 553], "q = (0, 1/2, 1/2)": [44, 50, 57, 74, 79, 84, 95, 115, 123, 132, 140, 150, 158, 168, 176, 193, 209, 231, 309, 311, 335, 346, 352, 355, 380, 384, 403, 515, 527, 551], "q = (1/2, 0, 1/2)": [44, 53, 59, 77, 80, 84, 93, 117, 123, 129, 143, 148, 155, 166, 177, 185, 220, 233, 311, 323, 331, 339, 349, 352, 379, 387, 403, 506, 540, 551], "q = (1/2, 1/2, 0)": [46, 47, 59, 70, 80, 90, 97, 119, 125, 126, 134, 156, 165, 167, 175, 190, 211, 233, 310, 317, 326, 341, 358, 365, 370, 372, 406, 518, 536, 548], "q = (0, 1/2, 0)": [46, 50, 57, 65, 66, 89, 97, 101, 127, 133, 137, 153, 157, 168, 180, 195, 212, 230, 307, 325, 327, 339, 351, 369, 374, 377, 407, 524, 527, 543], "q = (1/2, 1/2, 1/2)": [48, 51, 56, 82, 92, 95, 102, 111, 124, 135, 137, 151, 154, 162, 175, 189, 209, 236, 309, 314, 334, 343, 349, 354, 377, 383, 403, 517, 541, 545]}, "dispersion_cm-1": {"(ζ, 0, 0)": {"ζ = 0": [0, 0, 0, 58, 61, 77, 107, 114, 128, 133, 140, 148, 165, 168, 179, 201, 222, 228, 310, 324, 332, 342, 347, 365, 374, 381, 404, 503, 538, 551], "ζ = 1/4*": [28, 34, 52, 60, 66, 78, 98, 115, 125, 131, 139, 148, 164, 169, 178, 195, 222, 229, 312, 322, 334, 340, 347, 365, 373, 380, 404, 504, 538, 552], "ζ = 1/2": [42, 47, 53, 62, 74, 87, 91, 108, 127, 135, 141, 149, 162, 169, 175, 188, 223, 230, 316, 317, 334, 339, 346, 366, 372, 378, 404, 506, 538, 553]}, "(0, ζ, 0)": {"ζ = 0": [0, 0, 0, 58, 66, 75, 107, 113, 128, 132, 139, 149, 161, 168, 191, 194, 222, 225, 309, 328, 332, 336, 352, 368, 374, 380, 404, 523, 526, 539], "ζ = 1/4*": [30, 35, 53, 58, 67, 81, 100, 109, 125, 132, 139, 150, 158, 169, 186, 194, 219, 227, 308, 325, 330, 340, 351, 368, 373, 378, 406, 523, 527, 541], "ζ = 1/2": [46, 50, 57, 65, 66, 89, 97, 101, 127, 133, 137, 153, 157, 168, 180, 195, 212, 230, 307, 325, 327, 339, 351, 369, 374, 377, 407, 524, 527, 543]}, "(0, 0, ζ)": {"ζ = 0": [0, 0, 0, 58, 61, 77, 108, 114, 128, 136, 140, 148, 162, 167, 179, 198, 222, 225, 309, 321, 332, 338, 350, 364, 373, 396, 404, 502, 526, 556], "ζ = 1/4*": [23, 34, 55, 61, 63, 78, 96, 113, 125, 132, 143, 151, 155, 163, 182, 196, 222, 225, 309, 323, 332, 339, 347, 359, 376, 396, 403, 502, 527, 556], "ζ = 1/2": [34, 45, 56, 65, 70, 83, 92, 109, 126, 130, 143, 150, 154, 159, 182, 194, 222, 226, 309, 326, 333, 338, 347, 356, 378, 395, 402, 502, 527, 557]}}, "density_of_states": {"bin_width_cm-1": 40, "percent_of_modes": [1, 15, 11, 15, 11, 7, 0, 5, 13, 8, 3, 0, 3, 7]}, "mean_frequency_cm-1": 235, "mean_frequency_by_element_cm-1": {"Ba": 57, "Ga": 185, "Si": 399, "S": 253}, "debye_temperature_of_the_mean_frequency_K": 450, "widest_gap_cm-1": 95, "branch_groups": [{"branches": 16, "range_cm-1": [0, 202], "kinetic_energy_percent": {"S": 51, "Ga": 26, "Ba": 19}}, {"branches": 2, "range_cm-1": [209, 236], "kinetic_energy_percent": {"S": 70, "Si": 18, "Ga": 12}}, {"branches": 8, "range_cm-1": [307, 396], "kinetic_energy_percent": {"S": 79, "Ga": 20}}, {"branches": 1, "range_cm-1": [402, 407], "kinetic_energy_percent": {"S": 96}}, {"branches": 3, "range_cm-1": [502, 557], "kinetic_energy_percent": {"Si": 63, "S": 36}}], "zero_point_energy_meV_per_atom": 43.6, "vibrational_free_energy_meV_per_atom": {"50 K": 43, "100 K": 39, "200 K": 23, "298 K": -3, "600 K": -124, "1000 K": -341}, "vibrational_entropy_J_per_K_mol_atoms": {"50 K": 3.8, "100 K": 10.3, "200 K": 21.3, "298 K": 29.6, "600 K": 45.8, "1000 K": 58.2}, "isochoric_heat_capacity_J_per_K_mol_atoms": {"50 K": 6.4, "100 K": 12.6, "200 K": 19.2, "298 K": 21.8, "600 K": 24.1, "1000 K": 24.6}, "isochoric_specific_heat_at_298_K_J_per_g_K": 0.439, "mean_on_site_force_constant_N_per_m": {"Ba": 30, "Ga": 192, "Si": 316, "S": 153}, "rms_displacement_along_one_axis_at_298_K_Å": {"Ba": 0.144, "Ga": 0.1, "Si": 0.093, "S": 0.107}, "rms_displacement_along_one_axis_at_0_K_Å": {"Ba": 0.049, "Ga": 0.044, "Si": 0.048, "S": 0.054}, "rms_displacement_by_axis_at_298_K_Å": {"Ba": {"a": 0.143, "b": 0.147, "c": 0.143}, "Ga": {"a": 0.105, "b": 0.099, "c": 0.097}, "Si": {"a": 0.092, "b": 0.092, "c": 0.099}, "S": {"a": 0.11, "b": 0.106, "c": 0.107}}}, "structure": {"cell": {"a": 6.167, "b": 6.251, "c": 6.412, "alpha": 99.25, "beta": 104.03, "gamma": 98.06}, "sites": [["Ba", "1a", 0, 0, 0], ["Ga", "1a", 0.5269, 0.3882, 0.8246], ["Ga", "1a", 0.7881, 0.527, 0.418], ["Si", "1a", 0.3709, 0.8157, 0.5566], ["S", "1a", 0.1132, 0.5954, 0.2998], ["S", "1a", 0.2443, 0.1177, 0.5805], ["S", "1a", 0.4237, 0.7284, 0.8695], ["S", "1a", 0.5669, 0.2587, 0.1388], ["S", "1a", 0.6794, 0.8636, 0.4655], ["S", "1a", 0.8668, 0.4395, 0.7527]], "relaxed_in": "r²SCAN", "starting_structure": "a calculated one from the Materials Project"}, "ground_state": {"method": "r²SCAN", "program": "dft", "energy_above_hull_meV_per_atom": 0, "magnetic_order": "none"}, "notes_on_the_results": {"notes": ["For the interpolation, each force constant, apart from the dipoles' part, which is summed by Ewald's method, is shared among its pair's periodic images, with weights that fall as the seventh power of their distance, and the shares are then adjusted to meet Born and Huang's conditions of rotational invariance and zero stress. That leaves the modes at the superlattice's own wavevectors as they were calculated.", "The zone's boundary is listed only where a wave doubles the cell. The softest mode there has 49% of its kinetic energy on Ba, 27% on S and 19% on Ga, and moves the atoms mostly along a. Ba moves furthest.", "The dispersion's lines are in the reciprocal axes of the conventional cell, and run from Γ up to the wave that doubles the primitive cell. A point with * is interpolated, which is least sure for the lowest branches, and can make a real mode imaginary, or an imaginary one real. At ζ = 0 the longitudinal modes have their shift for that direction."]}, "run_times": {"this_property": ["r²SCAN single point, 63 runs (10 atoms, 128 k-points): 21 to 35 s each on 4 vCPUs (AMD EPYC), summing to 29 min.", "r²SCAN single point, 217 runs (20 atoms): from 11 s to 20 s (both of those: 64 k-points) on 16 vCPUs (AMD EPYC), summing to 53 min.", "r²SCAN DFPT permittivity and Born charges with their ground state (10 atoms, 48 k-points, further k-points of its own for the field's response): 34 s on 4 vCPUs (Intel Xeon 6975P-C).", "phonopy, phonon spectrum and thermal properties from given force constants (10 atoms): 3 s on 4 vCPUs (AMD EPYC).", "phonopy, phonon spectrum and thermal properties from given force constants (10 atoms): 22 s on 1 vCPU (Intel Xeon).", "phonopy, phonon density of states from given force constants (10 atoms): 8 s on 1 vCPU (Intel Xeon).", "phonopy, phonon dispersion from given force constants (10 atoms): 1 s on 1 vCPU (Intel Xeon).", "Together these used 16 vCPU-hours."]}}